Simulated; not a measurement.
{"formula": "Rb2TiSi3O9", "space_group": "P6_3/m", "property": "lattice thermal conductivity", "of": {"temperature_K": 600}, "method": {"name": "the phonons' Boltzmann equation with three-phonon, four-phonon and isotope scattering, and wave-like tunnelling between branches, on forces from r²SCAN", "program": "The DFT code, phono3py 4.13 and FourPhonon 1.3, with our own scripts for the force constants", "known_error": "In our test of r²SCAN near 300 K on 7 crystals with such strongly damped phonons, it was typically a factor of 1.4 from the measured value, and mostly too low."}, "notes": ["The conductivity is a mean over directions, for the perfect lattice as it is at 0 K, whether or not that survives to this temperature.", "The force constants were fitted to the forces in 48 randomly displaced supercells, with Born charges found by perturbation theory with r²SCAN.", "The strongest bonds set the cubic forces' share, which says little of a loosely held atom.", "The carriers' medians are weighted by the heat that each mode carries, and that of the free path needn't be the product of the other two. These medians follow whichever modes still carry the heat, so more scattering can raise them.", "Branches are counted from the lowest at each wavevector.", "The phonons' mesh has 245 wavevectors, and a listed mode's share of the heat is that of all its equivalent wavevectors together. The modes nearest Γ also stand for the longer waves that the mesh misses, so their shares, and those of the lowest frequencies, depend on the mesh. The four-phonon rates are sampled at random, so the lifetime and share of a mode that is scattered mostly that way can be far off.", "Tunnelling between branches is in the conductivity, and is left out of the shares of the heat and of the medians.", "An element's sites are numbered in the order in which the structure lists them.", "Wavevectors q are in the reciprocal axes of the conventional cell.", "The remaining notes are on the crystal's structure and ground state.", "In a wide-gap oxide of Ti, V, Nb, Ta, Mo or W, the gap in r²SCAN is typically 0 to 15% below the measured edge of absorption, by our tests."], "caution": "Some of these results are doubtful; see the notes after them.", "values": {"conductivity_W_per_m_K": 1.8, "conductivity_by_axis_W_per_m_K": {"a": 1.6, "b": 1.6, "c": 2.2}, "isotopically_pure_conductivity_W_per_m_K": 1.8, "conductivity_in_100_nm_grains_W_per_m_K": 1.7, "conductivity_by_axis_within_one_100_nm_grain_W_per_m_K": {"a": 1.5, "b": 1.5, "c": 2.1}, "frequency_below_which_heat_is_carried_in_100_nm_grains_cm-1": {"50%": 107, "90%": 475}, "percent_of_heat_by_the_lowest_three_branches_in_100_nm_grains": 44, "lattice_thermal_diffusivity_mm2_per_s": 0.68, "isochoric_heat_capacity_MJ_per_m3_K": 2.65, "heat_carriers": {"median_free_path_nm": 2.0, "median_speed_km_per_s": 2.7, "median_lifetime_ps": 1.5, "percent_of_heat_capacity_that_carries_half_the_heat": 1.5}, "frequency_below_which_heat_is_carried_cm-1": {"50%": 65, "90%": 463}, "percent_of_heat_by_frequency_cm-1": {"0 to 100": 55, "100 to 200": 13, "200 to 300": 8, "300 to 400": 10, "400 to 500": 7, "500 to 600": 2, "over 600": 5}, "percent_of_heat_by_branch": {"1": 11, "2": 23, "3": 16, "4": 1, "5": 1, "6": 0, "7 to 90": 48}, "modes_that_carry_the_most_heat": [{"branch": 2, "at": "q = (1/7, 0, 1/5)", "equivalent_wavevectors": 12, "frequency_cm-1": 40, "speed_km_per_s": 3.4, "lifetime_ps": 9.6, "percent_of_heat": 8.5}, {"branch": 2, "at": "q = (1/7, 0, 0)", "equivalent_wavevectors": 6, "frequency_cm-1": 31, "speed_km_per_s": 3.5, "lifetime_ps": 11, "percent_of_heat": 6.5}, {"branch": 3, "at": "q = (1/7, 0, 0)", "equivalent_wavevectors": 6, "frequency_cm-1": 49, "speed_km_per_s": 5.7, "lifetime_ps": 4.2, "percent_of_heat": 6.3}, {"branch": 3, "at": "q = (1/7, 0, 1/5)", "equivalent_wavevectors": 12, "frequency_cm-1": 63, "speed_km_per_s": 4.6, "lifetime_ps": 3.1, "percent_of_heat": 4.9}, {"branch": 3, "at": "q = (0, 0, 1/5)", "equivalent_wavevectors": 2, "frequency_cm-1": 47, "speed_km_per_s": 6.1, "lifetime_ps": 7.7, "percent_of_heat": 4.0}, {"branch": 1, "at": "q = (1/7, 0, 1/5)", "equivalent_wavevectors": 12, "frequency_cm-1": 38, "speed_km_per_s": 3.1, "lifetime_ps": 3.7, "percent_of_heat": 2.8}, {"branch": 1, "at": "q = (1/7, 0, 0)", "equivalent_wavevectors": 6, "frequency_cm-1": 29, "speed_km_per_s": 3.5, "lifetime_ps": 4.9, "percent_of_heat": 2.7}, {"branch": 2, "at": "q = (1/7, 1/7, 1/5)", "equivalent_wavevectors": 12, "frequency_cm-1": 55, "speed_km_per_s": 2.7, "lifetime_ps": 4.2, "percent_of_heat": 1.9}], "heat_capacity_weighted_anharmonic_linewidth_percent_of_frequency": 5.2, "cubic_forces_at_classical_thermal_displacements_percent_of_harmonic": 21, "four_phonon_percent_of_heat_carrying_phonons_scattering": 21, "tunnelling_percent_of_conductivity": 45}, "structure": {"cell": {"a": 6.905, "c": 9.99}, "sites": [["Rb", "4f", "1/3", "2/3", 0.0586], ["Ti", "2b", 0, 0, 0], ["Si", "6h", 0.3783, 0.1371, 0.25], ["O", "6h", 0.4962, 0.4117, 0.25], ["O", "12i", 0.0344, 0.788, 0.613]], "relaxed_in": "r²SCAN", "starting_structure": "a measured one from the Crystallography Open Database"}, "ground_state": {"method": "r²SCAN", "program": "dft", "energy_above_hull_meV_per_atom": 0, "magnetic_order": "none"}, "notes_on_the_results": {"notes": ["The conductivity would be 18% higher without four-phonon scattering, and unchanged in the relaxation-time approximation.", "Our own correction for the longest sound waves, which phono3py's mesh samples poorly, gives 8% of the conductivity.", "The grains' walls are taken to scatter every phonon. The conductivity in grains includes 0.81 W/(m K) of tunnelling, which was calculated again with the walls' scattering added to the modes' widths. The values by axis within one grain include tunnelling.", "Tunnelling isn't calculated again for the mean values without four-phonon scattering and with one isotope of each element, but is held at 0.81 W/(m K).", "By the fitted force constants, the lowest optical mode at Γ is 71 cm⁻¹, moving the atoms mostly perpendicular to c, with 97% of its kinetic energy on Rb; and the lowest mode of the waves that double the cell, at M, is 53 cm⁻¹, with 67% of its kinetic energy on O (37% on O2 and 30% on O1), 16% on Ti and 12% on Rb. A mode can be low because its atoms are heavy, so these shares needn't show which atom is held most loosely.", "At 600 K its phonons are strongly damped. Heat then also shifts their frequencies, which is left out, and can change the value by a third or more.", "A separate calculation of its harmonic spectrum, by frozen waves, found no imaginary mode at its own wavevectors."]}, "run_times": {"this_property": ["Drawing of randomly displaced supercells: 3 s on 4 vCPUs (AMD EPYC).", "r²SCAN single point, 42 runs: from 10 s (120 atoms, 2 k-points) to 36 s (150 atoms, 6 k-points) on 16 vCPUs (AMD EPYC), summing to 12 min.", "r²SCAN single point, 10 runs: from 16 s (90 atoms, 1 k-point) to 25 s (90 atoms, 2 k-points) on 4 vCPUs (AMD EPYC), summing to 3.5 min.", "r²SCAN DFPT permittivity and Born charges with their ground state (30 atoms, 48 k-points, further k-points of its own for the field's response): 20 s on 16 vCPUs (AMD EPYC).", "phono3py and FourPhonon, phonon Boltzmann transport with three-phonon scattering and randomly sampled four-phonon processes, after a fit of force constants to given forces (30 atoms, 245 three-phonon q-points): 4.9 min on 16 vCPUs (AMD EPYC).", "Together these used 4.8 vCPU-hours."]}}